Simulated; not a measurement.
{"formula": "SrGeSeO6", "space_group": "P312", "property": "phonon spectrum", "method": {"name": "harmonic phonons by finite displacements in r²SCAN", "program": "The DFT code for the forces and phonopy 4.13 for the interpolation, with our own scripts for the force constants and sums", "known_error": "In our tests of r²SCAN on insulators without moments, the highest optical frequency at Γ, without any longitudinal shift, was typically 1.3% from the measured one (91 crystals) and the entropy at 298 K 1.2% (62), with nine in ten within about 6 and 4%, but one soft polar mode was 30% too low."}, "notes": ["The force constants are from frozen waves at 8 distinct wavevectors, on a superlattice that is at least 14 Å across.", "The LO–TO splitting is from Born charges and ε∞ found by perturbation theory with r²SCAN.", "The optical frequencies at Γ are without the shift of the longitudinal modes.", "The sums over the modes are given whether or not the crystal survives to each temperature, and leave out anharmonicity and thermal expansion.", "An instability between the calculated wavevectors could be missed, as could a weak one to a uniform strain.", "The Debye temperature is that of a Debye spectrum with the same mean frequency, and can lie far from the usual one, which rests on the sound waves.", "The dispersion's lines are in the reciprocal axes of the conventional cell, and run from Γ up to the wave that doubles the primitive cell. A point with * is interpolated, which is least sure for the lowest branches, and can make a real mode imaginary. At ζ = 0 the longitudinal modes have their shift for that direction.", "The remaining notes are on the crystal's structure and ground state.", "The gap in r²SCAN is typically 20 to 30% too narrow, by our tests."], "values": {"has_imaginary_modes": false, "highest_frequency_cm-1": 762, "optical_frequencies_at_gamma_cm-1": [128, 128, 161, 200, 250, 250, 325, 337, 337, 354, 404, 404, 496, 496, 516, 516, 587, 587, 623, 653, 683, 730, 738, 738], "highest_longitudinal_frequency_at_gamma_cm-1": 762, "frequencies_at_zone_boundary_cm-1": {"L": [70, 94, 115, 143, 153, 178, 247, 258, 266, 292, 303, 315, 331, 424, 436, 491, 506, 557, 600, 602, 630, 641, 649, 679, 725, 730, 745], "A": [71, 71, 110, 110, 118, 202, 204, 242, 242, 322, 339, 339, 348, 405, 405, 491, 491, 524, 524, 593, 593, 626, 682, 732, 733, 733, 761], "M": [82, 84, 122, 143, 155, 168, 253, 259, 275, 292, 297, 315, 333, 419, 430, 492, 506, 559, 594, 609, 620, 626, 667, 704, 728, 733, 735]}, "dispersion_cm-1": {"(ζ, 0, 0)": {"ζ = 0": [0, 0, 0, 128, 143, 161, 200, 250, 252, 325, 337, 354, 381, 404, 407, 496, 497, 516, 587, 587, 623, 653, 683, 708, 730, 738, 738], "ζ = 1/4*": [45, 83, 118, 121, 155, 156, 192, 253, 258, 309, 332, 338, 361, 410, 418, 493, 510, 532, 585, 603, 620, 640, 680, 706, 730, 736, 736], "ζ = 1/2": [82, 84, 122, 143, 155, 168, 253, 259, 275, 292, 297, 315, 333, 419, 430, 492, 506, 559, 594, 609, 620, 626, 667, 704, 728, 733, 735]}, "(ζ, ζ, 0)": {"ζ = 0": [0, 0, 0, 128, 143, 161, 200, 250, 252, 325, 337, 354, 381, 404, 407, 496, 497, 516, 587, 587, 623, 653, 683, 708, 730, 738, 738], "ζ = 1/3*": [94, 101, 146, 148, 154, 162, 242, 243, 256, 297, 298, 345, 347, 394, 434, 480, 518, 565, 584, 605, 615, 650, 676, 682, 725, 732, 738], "ζ = 1/2": [82, 84, 122, 143, 155, 168, 253, 259, 275, 292, 297, 315, 333, 419, 430, 492, 506, 559, 594, 609, 620, 626, 667, 704, 728, 733, 735]}, "(0, 0, ζ)": {"ζ = 0": [0, 0, 0, 128, 128, 198, 213, 250, 250, 331, 337, 337, 354, 404, 404, 496, 496, 516, 516, 587, 587, 623, 683, 730, 738, 738, 762], "ζ = 1/4*": [48, 50, 81, 121, 124, 199, 210, 242, 247, 327, 337, 341, 351, 404, 405, 492, 493, 520, 521, 588, 592, 623, 684, 731, 735, 736, 762], "ζ = 1/2": [71, 71, 110, 110, 118, 202, 204, 242, 242, 322, 339, 339, 348, 405, 405, 491, 491, 524, 524, 593, 593, 626, 682, 732, 733, 733, 761]}}, "density_of_states": {"bin_width_cm-1": 40, "percent_of_modes": [0, 2, 8, 8, 5, 2, 8, 6, 7, 1, 7, 0, 7, 4, 5, 9, 4, 4, 11, 0]}, "mean_frequency_cm-1": 413, "mean_frequency_by_element_cm-1": {"Sr": 133, "Ge": 287, "Se": 334, "O": 494}, "debye_temperature_of_the_mean_frequency_K": 793, "widest_gap_cm-1": 39, "branch_groups": [{"branches": 9, "range_cm-1": [0, 275], "kinetic_energy_percent": {"O": 35, "Sr": 32, "Ge": 18, "Se": 15}}, {"branches": 4, "range_cm-1": [284, 381], "kinetic_energy_percent": {"O": 66, "Ge": 21, "Se": 12}}, {"branches": 2, "range_cm-1": [394, 440], "kinetic_energy_percent": {"O": 67, "Se": 21, "Ge": 12}}, {"branches": 12, "range_cm-1": [479, 762], "kinetic_energy_percent": {"O": 90}}], "zero_point_energy_meV_per_atom": 76.9, "vibrational_free_energy_meV_per_atom": {"50 K": 77, "100 K": 75, "200 K": 68, "298 K": 54, "600 K": -23, "1000 K": -179}, "vibrational_entropy_J_per_K_mol_atoms": {"50 K": 1.1, "100 K": 4.0, "200 K": 10.7, "298 K": 16.9, "600 K": 31.2, "1000 K": 43.1}, "isochoric_heat_capacity_J_per_K_mol_atoms": {"50 K": 2.4, "100 K": 6.5, "200 K": 13.3, "298 K": 17.6, "600 K": 22.6, "1000 K": 24.0}, "isochoric_specific_heat_at_298_K_J_per_g_K": 0.474, "mean_on_site_force_constant_N_per_m": {"Sr": 109, "Ge": 463, "Se": 694, "O": 265}, "rms_displacement_along_one_axis_at_298_K_Å": {"Sr": 0.083, "Ge": 0.064, "Se": 0.06, "O": 0.08}, "rms_displacement_along_one_axis_at_0_K_Å": {"Sr": 0.041, "Ge": 0.034, "Se": 0.032, "O": 0.053}, "rms_displacement_by_axis_at_298_K_Å": {"Sr": {"c": 0.07, "perpendicular to c": 0.089}, "Ge": {"c": 0.076, "perpendicular to c": 0.058}, "Se": {"c": 0.069, "perpendicular to c": 0.055}, "O": {"c": 0.085, "perpendicular to c": 0.077}}}, "structure": {"cell": {"a": 4.903, "c": 5.443}, "sites": [["Sr", "1a", 0, 0, 0], ["Ge", "1d", "1/3", "2/3", 0.5], ["Se", "1f", "2/3", "1/3", 0.5], ["O", "6l", 0.3882, 0.013, 0.6908]], "relaxed_in": "r²SCAN", "starting_structure": "a calculated one from the Open Quantum Materials Database"}, "ground_state": {"method": "r²SCAN", "program": "dft", "energy_above_hull_meV_per_atom": 112, "magnetic_order": "none"}, "notes_on_the_results": {"notes": ["The zone's boundary is listed only where a wave doubles the cell. The softest mode there has 51% of its kinetic energy on Sr, 21% on O, 14% on Ge and 13% on Se, and moves the atoms mostly perpendicular to c. Sr moves furthest."]}, "run_times": {"this_property": ["r²SCAN single point, 57 runs: from 8 s (9 atoms, 96 k-points) to 35 s (27 atoms, 32 k-points) on 4 vCPUs (AMD EPYC), summing to 18 min.", "r²SCAN single point, 33 runs (54 atoms, 16 k-points): 13 to 20 s each on 16 vCPUs, summing to 9.6 min.", "r²SCAN DFPT permittivity and Born charges with their ground state (9 atoms, 96 k-points, further k-points of its own for the field's response): 14 s on 4 vCPUs (AMD EPYC).", "phonopy, phonon spectrum and thermal properties from given force constants (9 atoms): 3 s on 4 vCPUs (AMD EPYC).", "phonopy, phonon density of states from given force constants (9 atoms): 3 s on 4 vCPUs (AMD EPYC).", "phonopy, phonon dispersion from given force constants (9 atoms): 2 s on 4 vCPUs (AMD EPYC).", "Together these used 3.8 vCPU-hours."]}}